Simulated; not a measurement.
{"formula": "ZrMnPd6", "space_group": "P4/mmm", "property": "plasma frequency and Fermi velocity", "method": {"name": "r²SCAN", "program": "The DFT code and BoltzTraP2 26.3.1", "known_error": "In our tests on 28 metals, its plasma frequencies missed the measured ones by 13% in the median and were mostly too high, most of all in the magnets Fe and FeSn, at 1.7 and 2.6 times the measured."}, "notes": ["BoltzTraP2 interpolated the bands from 1356 irreducible k-points. The sums over the Fermi surface are at 300 K, without spin–orbit coupling. The plasma frequency is Drude's, unscreened. All electrons are taken to have one mean free path λ, which isn't calculated. Correlations that make electrons heavier are left out.", "These are the figures of the magnetic order that is given, and can change much with that order.", "The remaining notes are on the crystal's structure and ground state.", "r²SCAN can give a metal moments that are too large, or that the real one lacks, and can choose the wrong order."], "caution": "The crystal's structure or ground state is in some doubt; see the notes after the results.", "structure": {"cell": {"a": 3.959, "c": 7.894}, "sites": [["Zr", "1a", 0, 0, 0], ["Mn", "1b", 0, 0, 0.5], ["Pd", "1c", 0.5, 0.5, 0], ["Pd", "1d", 0.5, 0.5, 0.5], ["Pd", "4i", 0, 0.5, 0.2525]], "relaxed_in": "r²SCAN", "starting_structure": "a calculated one from the Alexandria database"}, "values": {"plasma_frequency_eV": 3.85, "rms_fermi_velocity_1e5_m_per_s": 3.71, "resistivity_times_mean_free_path_1e-16_ohm_m2": 14.6, "lowest_plasma_frequency_eV": 2.75, "highest_plasma_frequency_eV": 4.3, "resistivity_times_mean_free_path_along_best_axis_1e-16_ohm_m2": 12.7, "resistivity_times_mean_free_path_along_worst_axis_1e-16_ohm_m2": 20.5}, "ground_state": {"method": "r²SCAN", "program": "dft", "energy_above_hull_meV_per_atom": 1, "magnetic_order": "antiferromagnetic", "kind_of_order_is_decided_in_this_method": false}, "notes_on_the_results": {"notes": ["The plasma frequency is 4.30 eV in the ab plane and 2.75 along c, with a root mean square of 3.85. On their own k-mesh, these sums have 0.64 states per eV and atom at the Fermi level.", "The resistivity times λ is 12.7 × 10⁻¹⁶ Ω m² in the ab plane and 20.5 along c, with a harmonic mean of 14.6.", "The remaining notes are on the crystal's structure and ground state.", "The magnetic order is undecided, since the lowest states are too close to rank with confidence."]}, "run_times": {"this_property": ["r²SCAN single point with band energies, 18 runs (16 atoms, 392 k-points, spin-polarised): from 30 s (bands at 44 k-points) to 92 s (bands at 273 k-points) on 16 vCPUs (AMD EPYC), summing to 18 min.", "BoltzTraP2, band interpolation and Boltzmann transport, 5 runs (16 atoms): from 10 s (22 bands, 44 irreducible k-points) to 29 s (22 bands, 1,356 irreducible k-points) on 4 vCPUs (AMD EPYC), summing to 81 s.", "Together these used 4.9 vCPU-hours."]}}